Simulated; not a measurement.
{"property": "hyperfine couplings of a paramagnetic defect, as ESR and ENDOR would see them", "host": "bulk hexagonal BN", "formula": "BN", "defect": "N on a site of B next to a vacancy of B", "symbol": "N_B–v_B", "charge": 0, "spin_S": "1/2", "method": "Every coupling is calculated by DFT, and not measured, in the plane-wave PAW program VASP 6.6.1 (a patched build), with the tensors as in Szász, Hornos, Marsman and Gali (Phys. Rev. B 88, 075202). Each is under its method's name: the screened hybrid HSE06; DD-PBE0, an unscreened hybrid with a share of 1/ε∞ = 0.262 of exact exchange (with ε∞ from r²SCAN in our DFT code); the meta-GGA r²SCAN; or the GGA PBEsol. With less exact exchange a trapped carrier tends to spread further. The cell has 168 sites, on the measured lattice (Wyckoff, Crystal Structures, volume 1, 1963), with the Γ point alone, a cutoff of 400 eV and the PAW files B and N. The starting structure and the spin came from an earlier search over sites, shapes and spins, in r²SCAN and HSE06 in our DFT code. HSE06 relaxed it at that spin, aiming at forces under 0.05 eV/Å. Each method was then made self-consistent at that one structure and spin, from HSE06's orbitals. The contact term includes VASP's perturbative term for the core's polarisation at B and N, which VASP finds with a GGA's potential in every method. The calculation is scalar-relativistic, with no spin–orbit coupling, and so has no g shift and no orbital term. It has no vibrations either. Nuclear spins, moments and abundances are from EasySpin's table, after Stone (IAEA INDC(NDS)-0658 and 0650).", "lab_check": "For nuclei other than transition-metal guests' own, the method passed its check against 73 measured couplings of 45 centres: HSE06's median error in a coupling's size was 7%, with 65 within 30%. DD-PBE0's was 7%, r²SCAN's 10% and PBEsol's 19%. HSE06's median error in 16 measured quadrupole couplings' sizes was 8%, and 58 of 71 centres had the point group of their source's model. Signs weren't checked, and many of the measured values were read from abstracts or from others' tables. Another 8 measured centres have no finished calculation.", "known_error": "In tests in HSE06 on a few centres, the largest coupling of the atom with the most spin changed by up to 7% in a cell twice as large (5 centres, in SiC, AlN, Si₃N₄ and HfO₂), by up to 3% with a higher cutoff and finer grids (9 centres), and by under 1% when relaxed further (10). In the first two of those tests, weaker couplings changed by up to 11% and 6%. All of those were at the Γ point. For five more centres in smaller cells of InGaZnO₄, In₂O₃ and ZnO, three of them at a mean-value point, the higher cutoff and finer grids changed none by over 4%. In narrower gaps the spin reaches further, and the errors are larger: for Se⁺ in Si, in PBEsol, 512 sites on a mesh changed the nearest Si's coupling by about 20%, and a weaker one by over a factor of two. Each PAW file was tested on a few small radicals or free ions, against all-electron X2C in PySCF in the same functional, with the coupling's operator by our own code. Each isotope below has VASP's error in a for the worst test with s-like spin, and for the worst with pure p or d spin, whose a comes from polarisation alone, where there was such a test. Those errors are percentages of the all-electron HSE06 value, and a positive one lies on the side away from zero. With p or d spin, much of r²SCAN's and PBEsol's difference from HSE06 in a is this error in the core's treatment, so b and the atoms' spins compare the functionals more fairly. The field gradients weren't tested in that way. Quadrupole couplings of B, Zn, Ga, Ge and In may be somewhat off. Searching 61 defects again, with three times the random moves, found a lower state at 7 of their 183 stable charges (4%).", "definitions": "Couplings are for H = S·A·I, with the state's whole spin S, and include the sign of the isotope's magnetic moment. The isotropic part a is the contact term. The axial part b is half of the dipolar principal value of largest size, so an axial tensor has a + 2b along its axis and a − b across it. At g = 2, 28.0 MHz splits a line by 1 mT. Vzz is the electric field gradient's principal value of largest size, and η is |Vxx − Vyy|/|Vzz|. In the methods other than HSE06, b and Vzz are from the principal values whose axes lie nearest to HSE06's. An atom's spin is the net spin, in electrons, of all the space that is nearer to it than to any other atom, so a vacancy's is shared among its neighbours. The parts by angular momentum are those within its PAW sphere, which misses much of a diffuse orbital and can take in some of a neighbour's. Places are in Å from the defect's middle. They and the axes are in the Cartesian frame of the primitive cell below. A small v is a vacancy.", "structure_in_HSE06": {"in_words": "One N lies on a 3-fold site of B, with 3 N at 1.23 to 1.39 Å. A 3-fold site of B is empty, 2.54 Å from the N. A host's atom between the sites, with an empty site beside it, has sometimes just swung aside, with its bonds whole.", "atoms_as_element_x_y_z_spin": ["N 0.67 -1.08 0.00 0.00", "N 0.67 0.16 0.00 0.00", "N -0.54 -1.75 0.00 0.00", "N 1.84 -1.83 0.00 0.00", "N -1.94 0.44 0.00 0.39", "N -0.72 2.59 0.00 0.51"]}, "spin_on_all_atoms_by_element": {"HSE06": {"B": 0.02, "N": 0.98}, "DD-PBE0": {"B": 0.02, "N": 0.99}, "r²SCAN": {"B": 0.01, "N": 0.99}, "PBEsol": {"B": 0.04, "N": 0.96}}, "isotopes": {"¹⁴N": {"I": "1", "γ/2π_MHz/T": 3.078, "Q_barn": 0.02044, "natural_abundance_percent": 99.632, "tests_on_radicals": {"with s-like spin": {"all_electron_a_in_HSE06_MHz": 127, "VASP's_error_percent": {"HSE06": 2, "r²SCAN": 13, "PBEsol": 5}}, "with pure p spin": {"all_electron_a_in_HSE06_MHz": 26.2, "VASP's_error_percent": {"HSE06": 6, "r²SCAN": 67, "PBEsol": 22}}, "VASP's_error_in_b_in_HSE06_percent": 3}}, "¹¹B": {"I": "3/2", "γ/2π_MHz/T": 13.663, "Q_barn": 0.04059, "natural_abundance_percent": 80.1, "tests_on_radicals": {"with s-like spin": {"all_electron_a_in_HSE06_MHz": 375, "VASP's_error_percent": {"HSE06": 1, "r²SCAN": 2, "PBEsol": 4}}, "with pure p spin": {"all_electron_a_in_HSE06_MHz": -22.0, "VASP's_error_percent": {"HSE06": 99, "r²SCAN": -81, "PBEsol": 5}}, "VASP's_error_in_b_in_HSE06_percent": 2}}}, "about_the_shells": "No symmetry was imposed on the runs. The approximate point group has those of the crystal's operations that keep the nearby atoms within 0.07 Å (0.2 Å in a flexible network, if its bonds match), and the main spins and their couplings within 15%, in HSE06 or on a mesh if one was run. Spins and tensors are averaged over it, since the supercell and its k-point often have less symmetry than the defect. Where they split like nuclei by more than that, the group found is too low. A shell is the nuclei of one element that lie about as far from the defect's middle and whose principal values match within about 5% of the largest, by symmetry or by chance. Its values are their mean, and its place, neighbours and axis are those of one of them. Only the defect's own atoms, those with the most spin and the most strongly coupled are given, and none that lies nearly as close to the defect's image in the next cell. The values are for one frozen structure, whose spin can be gathered on fewer atoms than ESR finds. A real centre that hops or tunnels between like distortions shows their average, and one on another of the host's sites may differ.", "approximate_point_group": "Cs", "shells": [{"nucleus": "¹⁴N", "count": 1, "role": "the defect's own", "place_Å": "0.67 -1.08 0.00", "from_the_nearest_atom_with_the_most_spin_Å": 3.92, "neighbours": "3 N at 1.23 to 1.39 Å", "spin_on_each_atom": {"HSE06": -0.002, "DD-PBE0": -0.002, "r²SCAN": -0.003, "PBEsol": -0.002}, "spin_in_its_sphere_in_HSE06": {"p": -0.001}, "isotropic_a_MHz": {"HSE06": -0.61, "DD-PBE0": -0.6, "r²SCAN": -0.81, "PBEsol": -0.56}, "core's_part_of_a_in_HSE06_MHz": 0.06, "axial_b_MHz": {"HSE06": 0.19, "DD-PBE0": 0.19, "r²SCAN": 0.23, "PBEsol": 0.22}, "principal_values_in_HSE06_MHz": [-0.97, -0.63, -0.23], "quadrupole_coupling_eQVzz/h_MHz": {"HSE06": 1.52, "DD-PBE0": 1.5, "r²SCAN": 1.7, "PBEsol": 1.73}, "η_in_HSE06": 0.03}, {"nucleus": "¹⁴N", "count": 1, "role": "the one with the most spin in HSE06", "place_Å": "-0.72 2.59 0.00", "neighbours": "2 B at 1.39 Å", "spin_on_each_atom": {"HSE06": 0.507, "DD-PBE0": 0.51, "r²SCAN": 0.494, "PBEsol": 0.46}, "spin_in_its_sphere_in_HSE06": {"s": 0.043, "p": 0.356}, "isotropic_a_MHz": {"HSE06": 107, "DD-PBE0": 108, "r²SCAN": 110, "PBEsol": 88.1}, "core's_part_of_a_in_HSE06_MHz": -24.4, "axial_b_MHz": {"HSE06": 25.0, "DD-PBE0": 25.1, "r²SCAN": 24.6, "PBEsol": 22.2}, "principal_values_in_HSE06_MHz": [157, 83.7, 80.2], "axis_of_b_in_HSE06": "0.09 1.00 0.00", "quadrupole_coupling_eQVzz/h_MHz": {"HSE06": 1.3, "DD-PBE0": 1.34, "r²SCAN": 1.14, "PBEsol": 0.79}, "η_in_HSE06": 0.47}, {"nucleus": "¹⁴N", "count": 1, "place_Å": "-1.94 0.44 0.00", "from_the_nearest_atom_with_the_most_spin_Å": 2.47, "neighbours": "2 B at 1.38 to 1.40 Å", "spin_on_each_atom": {"HSE06": 0.387, "DD-PBE0": 0.386, "r²SCAN": 0.394, "PBEsol": 0.392}, "spin_in_its_sphere_in_HSE06": {"s": 0.039, "p": 0.275}, "isotropic_a_MHz": {"HSE06": 102, "DD-PBE0": 102, "r²SCAN": 106, "PBEsol": 91.8}, "core's_part_of_a_in_HSE06_MHz": -18.6, "axial_b_MHz": {"HSE06": 19.0, "DD-PBE0": 18.9, "r²SCAN": 19.3, "PBEsol": 18.6}, "principal_values_in_HSE06_MHz": [140, 84.3, 81.0], "axis_of_b_in_HSE06": "0.81 0.59 0.00", "quadrupole_coupling_eQVzz/h_MHz": {"HSE06": 0.77, "DD-PBE0": 0.76, "r²SCAN": 0.81, "PBEsol": 0.94}, "η_in_HSE06": 0.84}, {"nucleus": "¹¹B", "count": 1, "place_Å": "0.53 3.19 0.00", "from_the_nearest_atom_with_the_most_spin_Å": 1.39, "neighbours": "3 N at 1.39 to 1.49 Å", "spin_on_each_atom": {"HSE06": 0.013, "DD-PBE0": 0.013, "r²SCAN": 0.011, "PBEsol": 0.016}, "spin_in_its_sphere_in_HSE06": {"s": 0.002, "p": 0.004}, "isotropic_a_MHz": {"HSE06": 9.27, "DD-PBE0": 9.29, "r²SCAN": 5.83, "PBEsol": 11.0}, "core's_part_of_a_in_HSE06_MHz": -0.01, "axial_b_MHz": {"HSE06": 5.98, "DD-PBE0": 6.02, "r²SCAN": 5.93, "PBEsol": 5.44}, "principal_values_in_HSE06_MHz": [21.2, 4.8, 1.78], "axis_of_b_in_HSE06": "0.96 0.27 0.00", "quadrupole_coupling_eQVzz/h_MHz": {"HSE06": 3.37, "DD-PBE0": 3.39, "r²SCAN": 3.41, "PBEsol": 3.12}, "η_in_HSE06": 0.38}, {"nucleus": "¹¹B", "count": 1, "place_Å": "-1.85 -0.94 0.00", "from_the_nearest_atom_with_the_most_spin_Å": 3.7, "neighbours": "3 N at 1.38 to 1.55 Å", "spin_on_each_atom": {"HSE06": 0.01, "DD-PBE0": 0.01, "r²SCAN": 0.009, "PBEsol": 0.015}, "spin_in_its_sphere_in_HSE06": {"s": 0.001, "p": 0.005}, "isotropic_a_MHz": {"HSE06": 5.79, "DD-PBE0": 5.74, "r²SCAN": 2.49, "PBEsol": 6.57}, "core's_part_of_a_in_HSE06_MHz": -0.4, "axial_b_MHz": {"HSE06": 5.4, "DD-PBE0": 5.39, "r²SCAN": 5.58, "PBEsol": 5.32}, "principal_values_in_HSE06_MHz": [16.6, 1.9, -1.11], "axis_of_b_in_HSE06": "-0.27 0.96 0.00", "quadrupole_coupling_eQVzz/h_MHz": {"HSE06": 2.91, "DD-PBE0": 2.93, "r²SCAN": 2.96, "PBEsol": 2.68}, "η_in_HSE06": 0.85}, {"nucleus": "¹¹B", "count": 1, "place_Å": "-1.94 3.27 0.00", "from_the_nearest_atom_with_the_most_spin_Å": 1.39, "neighbours": "3 N at 1.39 to 1.47 Å", "spin_on_each_atom": {"HSE06": -0.004, "DD-PBE0": -0.004, "r²SCAN": -0.006, "PBEsol": 0.001}, "spin_in_its_sphere_in_HSE06": {"s": -0.002, "p": -0.009}, "isotropic_a_MHz": {"HSE06": -9.53, "DD-PBE0": -9.74, "r²SCAN": -12.9, "PBEsol": -4.99}, "core's_part_of_a_in_HSE06_MHz": 1.77, "axial_b_MHz": {"HSE06": 3.73, "DD-PBE0": 3.75, "r²SCAN": 3.6, "PBEsol": 3.4}, "principal_values_in_HSE06_MHz": [-15.2, -11.3, -2.07], "axis_of_b_in_HSE06": "0.90 -0.43 0.00", "quadrupole_coupling_eQVzz/h_MHz": {"HSE06": 3.64, "DD-PBE0": 3.66, "r²SCAN": 3.67, "PBEsol": 3.37}, "η_in_HSE06": 0.32}, {"nucleus": "¹¹B", "count": 1, "place_Å": "-3.16 1.13 0.00", "from_the_nearest_atom_with_the_most_spin_Å": 2.84, "neighbours": "3 N at 1.40 to 1.46 Å", "spin_on_each_atom": {"HSE06": -0.004, "DD-PBE0": -0.004, "r²SCAN": -0.005, "PBEsol": 0.001}, "spin_in_its_sphere_in_HSE06": {"s": -0.002, "p": -0.007}, "isotropic_a_MHz": {"HSE06": -9.18, "DD-PBE0": -9.46, "r²SCAN": -11.9, "PBEsol": -4.87}, "core's_part_of_a_in_HSE06_MHz": 1.43, "axial_b_MHz": {"HSE06": 2.65, "DD-PBE0": 2.63, "r²SCAN": 2.68, "PBEsol": 2.76}, "principal_values_in_HSE06_MHz": [-13.5, -10.2, -3.88], "axis_of_b_in_HSE06": "0.88 -0.48 0.00", "quadrupole_coupling_eQVzz/h_MHz": {"HSE06": 3.71, "DD-PBE0": 3.73, "r²SCAN": 3.75, "PBEsol": 3.45}, "η_in_HSE06": 0.29}, {"nucleus": "¹⁴N", "count": 1, "place_Å": "0.58 4.68 0.00", "from_the_nearest_atom_with_the_most_spin_Å": 2.46, "neighbours": "3 B at 1.44 to 1.49 Å", "spin_on_each_atom": {"HSE06": 0.023, "DD-PBE0": 0.023, "r²SCAN": 0.025, "PBEsol": 0.024}, "spin_in_its_sphere_in_HSE06": {"s": 0.003, "p": 0.017}, "isotropic_a_MHz": {"HSE06": 9.32, "DD-PBE0": 9.38, "r²SCAN": 10.2, "PBEsol": 8.93}, "core's_part_of_a_in_HSE06_MHz": -1.18, "axial_b_MHz": {"HSE06": 1.47, "DD-PBE0": 1.47, "r²SCAN": 1.57, "PBEsol": 1.49}, "principal_values_in_HSE06_MHz": [12.3, 7.86, 7.85], "axis_of_b_in_HSE06": "0.32 0.95 0.00", "quadrupole_coupling_eQVzz/h_MHz": {"HSE06": 0.23, "DD-PBE0": 0.24, "r²SCAN": 0.2, "PBEsol": 0.11}, "η_in_HSE06": 0.94}], "agreement_between_methods": {"about": "Each is against HSE06. The overlap is 1 − Σ|s − s′|/Σ(|s| + |s′|) over all atoms, and is 1 where their spins are the same. The counts and the mean are over the shells above that have a principal value of 5 MHz or more in HSE06, and the mean is of the changes' sizes, in the principal value whose axis lies nearest to that of HSE06's largest. DD-PBE0 has nearly HSE06's share of exact exchange in this host, so their agreement is little test.", "DD-PBE0": {"overlap_of_the_atoms'_spins": 1.0, "shells_with_the_same_sign_of_a": "7 of 7", "same_strongest_shell": true, "mean_change_in_the_largest_principal_value_percent": 1}, "r²SCAN": {"overlap_of_the_atoms'_spins": 0.98, "shells_with_the_same_sign_of_a": "7 of 7", "same_strongest_shell": true, "mean_change_in_the_largest_principal_value_percent": 13}, "PBEsol": {"overlap_of_the_atoms'_spins": 0.95, "shells_with_the_same_sign_of_a": "7 of 7", "same_strongest_shell": true, "mean_change_in_the_largest_principal_value_percent": 13}}, "host_crystal": {"space_group": "P6_3/mmc", "primitive_cell_Å": ["2.5040 0.0000 0.0000", "-1.2520 2.1685 0.0000", "0.0000 0.0000 6.6610"], "supercell_matrix": [[-2, 3, -1], [-2, 3, 1], [5, 3, -1]], "nearest_image_Å": 12.8}, "run_times": ["a rough start in PBEsol or PBEsol+U, an HSE06 relaxation, and the couplings in HSE06 and then in the three other methods, in VASP (167 atoms): 3,129 s on 16 vCPUs (AMD EPYC)."]}